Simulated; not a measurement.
{"formula": "KLi2Cu2As2", "space_group": "R-3m", "property": "orbital make-up of the electronic states", "method": {"name": "r²SCAN, with Löwdin's projections of the states", "program": "our DFT code", "known_error": "In our tests on 61 crystals, our DFT code and VASP agreed within 0.05 eV on a centre and 1 point on a share nine times in ten, but another choice of orbitals often changes a share by 10 to 60% of itself, and typically moves a centre by 0.1 eV, or by 0.3 for an early metal's d and 0.7 for a metal's p."}, "notes": ["Our DFT code projects the states on free atoms' orbitals, made orthogonal by Löwdin's method, and our own script averages over energy, so counts and shares are approximate.", "A shell's centre is the mean energy of the middle 80% of its filled states, over all its element's atoms, and its marks are the means around their 10% and 90% points. Its count includes its share of the bonds, so a formally empty shell has one too.", "Energies are from the Fermi level, and states are counted down to −12 eV, or −17 for K 3p, As 4s and As 4p. A shell may have gaps between its marks, so its centre is a mean and needn't be a level. Weight in a distant band can pull a mark far out, and the centre too.", "Densities of states are of both spins, and are converged to about 5%, except beside narrow peaks and in dips. Those at the Fermi level are averaged over about 0.1 eV, so beside a steep edge they take in its tail.", "The empty d shell of K isn't projected on, though those of Ca, Sr and Ba are. So the other atoms' figures take in part of that weight, and can read up to about a fifth higher than they would beside one of those three.", "The rest of the states lies in shells that aren't named, such as most elements' outer s, or in no orbital, as between the atoms. Most metals' empty p shells aren't projected on, so their neighbours' counts and shares take in part of that weight."], "structure": {"cell": {"a": 4.097, "c": 27.266}, "sites": [["K", "3a", 0, 0, 0], ["Li", "6c", 0, 0, 0.1404], ["Cu", "6c", 0, 0, 0.431], ["As", "6c", 0, 0, 0.2402]], "relaxed_in": "r²SCAN", "starting_structure": "a calculated one from the Alexandria database"}, "values": {"filled_shells": {"K 3p": {"electrons_per_atom": 6.0, "centre_eV": -14.22, "lower_mark_eV": -14.3, "upper_mark_eV": -14.1}, "Cu 3d": {"electrons_per_atom": 9.8, "centre_eV": -2.62, "lower_mark_eV": -3.6, "upper_mark_eV": -1.5}, "As 4s": {"electrons_per_atom": 1.7, "centre_eV": -10.61, "lower_mark_eV": -11.1, "upper_mark_eV": -7.0}, "As 4p": {"electrons_per_atom": 4.5, "centre_eV": -2.33, "lower_mark_eV": -4.5, "upper_mark_eV": -0.5}}, "states_at_the_fermi_level_per_eV_per_atom": 0.16, "mean_states_per_eV_per_atom_in_ranges_from_the_fermi_level": {"−1.5 to 0 eV": 0.6, "−0.3 to 0 eV": 0.18, "0 to 0.3 eV": 0.15, "0 to 1.5 eV": 0.095}, "shares_at_the_fermi_level_percent": {"As 4p": 61, "Cu 3d": 25, "As 4s": 2, "the rest": 11}, "states_at_the_fermi_level_per_eV_per_atom_of_its_element": {"Cu 3d": 0.14, "As 4s": 0.014, "As 4p": 0.34}}, "ground_state": {"method": "r²SCAN", "program": "our DFT code", "energy_above_hull_meV_per_atom": 0, "magnetic_order": "none"}, "notes_on_the_results": {"notes": ["Within 1.5 eV of the Fermi level the density of states, per eV and atom and averaged over about 0.1 eV, is highest (0.97) at −0.55 eV. It stays above half of that from −1.58 to −0.33 eV, which reaches beyond those 1.5 eV. Unaveraged, it is under 0.002, as in a gap or a very light band, from about +1.34 to +1.59 eV."]}, "run_times": {"this_property": ["Our DFT code, r²SCAN single point with density of states (7 atoms, 10×10×10 k-mesh, 19×19×19 k-mesh for the density of states): 37 s on 16 vCPUs (Intel Xeon)."]}}